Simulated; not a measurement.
{"formula": "C11H10N4O3S2", "space_group": "P-1", "property": "band gap", "method": {"name": "HSE06, without phonons or spin–orbit coupling, but for the values that name the coupling", "program": "dft", "known_error": ""}, "notes": ["Coordinates of k are in the reciprocal axes of the conventional cell."], "structure": {"cell": {"a": 7.005, "b": 8.427, "c": 10.959, "alpha": 97.98, "beta": 101.82, "gamma": 99.01}, "sites": [["C", "2i", 0.0127, 0.4141, 0.152], ["C", "2i", 0.2027, 0.355, 0.1406], ["C", "2i", 0.2182, 0.1664, 0.6089], ["C", "2i", 0.2362, 0.2202, 0.2155], ["C", "2i", 0.2395, 0.0615, 0.504], ["C", "2i", 0.2457, 0.098, 0.3844], ["C", "2i", 0.2598, 0.8952, 0.4959], ["C", "2i", 0.2735, 0.0817, 0.1441], ["C", "2i", 0.2716, 0.5889, 0.5384], ["C", "2i", 0.2898, 0.9436, 0.1944], ["C", "2i", 0.3832, 0.4917, 0.1707], ["H", "2i", 0.0245, 0.4625, 0.2513], ["H", "2i", 0.0074, 0.4867, 0.9005], ["H", "2i", 0.1153, 0.6857, 0.8807], ["H", "2i", 0.1492, 0.5451, 0.4557], ["H", "2i", 0.264, 0.5075, 0.6069], ["H", "2i", 0.3163, 0.8304, 0.1477], ["H", "2i", 0.3646, 0.5723, 0.1012], ["H", "2i", 0.3977, 0.5622, 0.2646], ["H", "2i", 0.4128, 0.5961, 0.5106], ["H", "2i", 0.5193, 0.4452, 0.1677], ["O", "2i", 0.1662, -0.0008, 0.8919], ["O", "2i", 0.1717, 0.2713, 0.0069], ["O", "2i", 0.4879, 0.182, 0.9914], ["N", "2i", 0.2006, 0.2526, 0.6965], ["N", "2i", 0.2271, 0.2323, 0.3347], ["N", "2i", 0.2718, 0.9535, 0.3148], ["N", "2i", 0.2806, 0.8307, 0.3822], ["S", "2i", 0.2522, 0.7859, 0.6171], ["S", "2i", 0.285, 0.1226, 0.9933]], "relaxed_in": "r²SCAN+rVV10", "starting_structure": "a measured one from the Crystallography Open Database"}, "values": {"band_gap_eV": 3.45, "gap_type": "direct", "valence_top_at": "Γ", "conduction_bottom_at": "Γ", "least_direct_gap_eV": 3.45, "band_gap_with_spin_orbit_eV": 3.45}, "ground_state": {"method": "r²SCAN+rVV10", "program": "dft", "energy_above_hull_meV_per_atom": 300, "band_gap_eV": 2.68, "magnetic_order": "none"}, "notes_on_the_results": {"notes": ["The valence bands are as high at the zone-boundary point k = (0, 0, 0.5), to within 0.01 eV.", "The conduction bands are as low at a point near k = (0.11, −0.22, 0.11), to within 0.01 eV.", "Spin–orbit coupling doesn't change the gap in r²SCAN on this structure, and so is taken not to change HSE06's.", "The remaining notes are on the crystal's structure and ground state.", "Its volume ends 7% smaller than in the measured structure from which it began. The calculation leaves out thermal and zero-point expansion."]}, "run_times": {"this_property": ["HSE06 single point with band energies (60 atoms, 18 k-points, bands at 7 k-points): 67 s on 32 vCPUs (Intel Xeon).", "r²SCAN single point, 2 runs (60 atoms): 15 s (18 k-points) and 16 s (72 k-points) on 16 vCPUs.", "r²SCAN single point with band energies, 2 runs (60 atoms, 18 k-points): 20 s (bands at 37 k-points) and 22 s (bands at 81 k-points) on 16 vCPUs.", "r²SCAN+SOC single point with band energies (60 atoms, 18 k-points, with a search for the band edges over many further k-points): 54 s on 16 vCPUs (Intel Xeon).", "Together these used 70 vCPU-minutes.", "Of these, the runs added for a study of the band edges with spin–orbit coupling (methods run: r²SCAN, r²SCAN+SOC) used 34 vCPU-minutes.", "A calculation may also rest on runs that weren't added for it."]}}